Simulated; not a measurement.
{"material": "amorphous Si₆₉Zr₂₄B₇ oxide", "nominal_atomic_percent": {"B": 2.36, "O": 66.27, "Si": 23.27, "Zr": 8.09}, "how_its_cells_were_made": "The learned potential PET-MAD-S 1.6 cooled 6 melts of about 99 atoms (starting temperature 4100 to 4500 K) at 110 to 120 K/ps, with its pressure corrected to DFT's, to 45% of their starting temperature, and then to 300 K in a few ps. VASP, in r²SCAN+rVV10 without spin, then relaxed each glass's atoms and volume at 0 K. Springs kept the hot anions from pairing. So fast a quench leaves more disorder than a real glass has, and the composition may really crystallise or unmix.", "cells": 6, "density": {"method": "The volume that VASP's r²SCAN+rVV10 gave after the learned potential's quench.", "known_error": "It was 4% from the measured density (root mean square) in 45 oxide glasses and dense films.", "caution": "Some of these results are doubtful; see the notes after them.", "g_per_cm3": 2.8, "notes_on_the_results": {"caution": ["In cell 6, 10% of the volume lies over 2.2 Å from any atom, where another cell of this glass has 2%. Such holes can put the density, the conductivity and the dielectric constants far under a dense film's."]}}, "thermal_conductivity": {"method": "Calculated by the harmonic theory of Allen and Feldman, in r²SCAN+rVV10 without spin, by our plane-wave PAW DFT code. That relaxed each cell's atoms again at its volume, to 0.003 eV/Å, and found its force constants by perturbation theory, at 500 eV and Γ. They were interpolated to 4×4×4 wavevectors, with the long-ranged forces of the Born charges. A mode's diffusivity sums its couplings to the others by the heat flux, and we gave that sum's delta function a Gaussian's standard deviation of 1.4 to 1.5 meV, which is four spacings of the lower half of the modes. The modes have Bose–Einstein statistics, and the structure is frozen at every temperature. Anharmonicity, the long free paths of sound waves, any electrons' heat and a film's interfaces are left out.", "known_error": "It usually reads low, and it failed its check on films. For about 55 bulk oxide glasses at room temperature, it gave a median 0.8 of the measured value, and 0.65 to 1.1 for eight in ten. About a quarter of those were measured as diffusivities, which we multiplied by our own heat capacities. For 19 oxide and nitride films the median was 0.8 too, but that range was 0.5 to 1.6, and it predicted the changes between one laboratory's films no better than assuming none. In–Zn and In–Ga–Zn oxides read 0.45 to 0.75, and no oxide of Hf or Zr could be checked. Other temperatures are nearly unchecked, and the cold values can be much lower still, as Si₃N₄'s was at 100 K.", "numerical_tests": "In tests on three to fourteen oxide cells each, other k-points, a higher cutoff or HSE06 moved the value at 300 K by under 2%. Twice the atoms moved Al₂O₃'s by 2%, and SiO₂'s by −1 ± 8%. VASP's force constants, with our own sum, agreed within 3% in two cells.", "at_300_k_w_per_m_k": 0.704, "its_standard_error_over_the_cells": 0.03, "by_cell_at_300_k_w_per_m_k": {"1": 0.715, "2": 0.698, "3": 0.708, "4": 0.683, "5": 0.817, "6": 0.6}, "thermal_diffusivity_at_300_k_mm2_per_s": 0.401, "by_temperature_w_per_m_k": {"100 K": 0.377, "150 K": 0.503, "200 K": 0.591, "250 K": 0.655, "300 K": 0.704, "400 K": 0.772, "500 K": 0.816, "600 K": 0.845}}, "minimum_thermal_conductivity": {"method": "Cahill and Pohl's formula, for comparison, with the speeds of sound from Voigt's averages of VASP's r²SCAN+rVV10 elastic constants. For those a learned potential proposed how the ions follow a strain.", "known_error": "For about 75 oxides and nitrides, the value at 300 K was a median 1.0 times the measured one, and 0.7 to 1.6 for eight in ten. Such cells' Young's moduli average about a fifth under the measured ones, so the speeds are probably a tenth low.", "longitudinal_and_transverse_speeds_km_per_s": [5.01, 3.01], "at_300_k_w_per_m_k": 0.92, "at_high_temperature_w_per_m_k": 1.0}, "thermodynamics": {"method": "Our harmonic sums over the same r²SCAN+rVV10 modes of our DFT code, at constant volume.", "known_error": "They weren't checked against measurements. They leave out anharmonicity, expansion, the glass transition and the configurational entropy.", "heat_capacity_j_per_g_k": {"100 K": 0.237, "150 K": 0.364, "200 K": 0.468, "250 K": 0.555, "300 K": 0.627, "400 K": 0.735, "500 K": 0.807, "600 K": 0.856}, "vibrational_entropy_at_300_k_j_per_k_and_mole_of_atoms": 15.5, "zero_point_energy_mev_per_atom": 97.3}, "vibrations": {"method": "Our sums over the same harmonic r²SCAN+rVV10 modes and Allen–Feldman diffusivities of our DFT code, with the cells pooled. A participation ratio is 1 where all atoms share a mode's energy equally.", "known_error": "They weren't checked against measurements. In four cells of various glasses, VASP's wavenumbers agreed within about 5 cm⁻¹ (root mean square). So small a cell describes the lowest band poorly, and overstates a localised mode's participation ratio.", "columns": ["per cent of the modes", "their mean diffusivity in mm²/s", "per cent of the conductivity at 300 K", "their mean participation ratio at Γ", "per cent of the infrared intensity at Γ, by the Born charges of every cell"], "by_wavenumber_per_cm": {"0 to 100": [7.1, 0.788, 22.2, 0.37, 0.2], "100 to 200": [13.2, 0.581, 29.5, 0.43, 0.9], "200 to 300": [12.6, 0.404, 18.2, 0.42, 2.4], "300 to 400": [12.5, 0.291, 11.6, 0.42, 6.0], "400 to 500": [11.1, 0.259, 8.0, 0.4, 9.4], "500 to 600": [7.7, 0.199, 3.6, 0.3, 6.7], "600 to 700": [5.8, 0.191, 2.1, 0.25, 4.8], "700 to 800": [5.3, 0.212, 1.7, 0.25, 4.8], "800 to 900": [5.0, 0.11, 0.7, 0.16, 7.4], "900 to 1000": [6.3, 0.17, 0.9, 0.16, 21.9], "1000 to 1100": [6.8, 0.231, 1.1, 0.19, 20.3], "1100 to 1200": [4.3, 0.24, 0.5, 0.14, 7.6], "1200 to 1300": [1.2, 0.104, 0.0, 0.06, 2.1], "1300 to 1400": [0.8, 0.119, 0.0, 0.03, 3.5], "1400 to 1500": [0.4, 0.066, 0.0, 0.03, 1.5], "1500 to 1600": [0.1, 0.04, 0.0, 0.02, 0.3]}}, "dielectric_response": {"method": "Perturbation theory in r²SCAN+rVV10 by our DFT code, on a shifted 2×2×2 mesh, with the ions' part from the harmonic modes at Γ. One soft mode can dominate that part in a cell, so these are medians over every cell.", "known_error": "These weren't themselves checked against measurements. In 356 oxide cells both constants were a median 2% above those of a method in VASP, whose static constant erred by about 25% against measured oxides. That one was 1.6 to 1.8 times too high for five of nine films with much La or Zr, and only 0.4 to 0.6 of the four highest measured constants, those of Nb₂O₅, SrTa₂O₆, LaLuO₃ and a bismuth borate.", "electronic_dielectric_constant": 2.54, "static_dielectric_constant": 5.89, "mean_born_charges_e": {"B": 2.37, "O": -1.79, "Si": 3.34, "Zr": 4.32}}, "run_times": ["r²SCAN+rVV10 relaxation, perturbation theory with a field and Allen–Feldman sums in our DFT code, 6 runs (98 to 103 atoms): 390 to 826 s each on 16 vCPUs (AMD EPYC)."]}